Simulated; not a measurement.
{"formula": "V", "space_group": "P6_3/mmc", "property": "relaxed structure and formation energy", "method": {"name": "r²SCAN", "program": "dft", "known_error": "On elements in our tests, it missed measured volumes by 1.5% on average. Its competing phases and elements may have used any of our builds. Put on one zero, their energies agreed within 0.13 meV per atom in nine of ten, but about one magnetic run in fifty ended in another state."}, "notes": ["A learned potential took the relaxation's first steps, and DFT finished it. No distortion of lower symmetry was looked for, except any that an order of spins or orbitals brings, so the crystal may be unstable against one.", "The hull is built from a list of measured and predicted phases of these elements, in the same method. Most of those were relaxed by a learned potential and then loosely by DFT, which in a few left the potential's cell as it was.", "In our tests the cohesive energies of 22 transition metals missed by 0.4 eV per atom on average, and a compound carries its elements' errors in proportion.", "The states at the Fermi level are averaged over about 0.1 eV.", "A label such as V1 counts that element's sites, in the structure's order.", "The formation energy is relative to bcc V."], "values": {"formation_energy_eV_per_atom": 0.095, "energy_above_hull_meV_per_atom": 96, "cohesive_energy_eV_per_atom": 4.58, "band_gap_eV": 0.0, "states_at_fermi_level_per_eV_per_atom": 0.6, "unenhanced_sommerfeld_coefficient_mJ_per_K2_per_mol_of_atoms": 1.41, "density_g_per_cm3": 6.23, "volume_Å3_per_atom": 13.57, "magnetic_order": "none", "dimensions_of_bonding": 3, "is_polar": false, "nearest_neighbours_Å": {"V–V": 2.39}, "neighbours": {"V1": "12 V (6 at 2.43 and 6 at 2.89 Å) [icosahedron]", "V2": "16 V at 2.78 to 3.00 Å", "V3": "12 V at 2.39 to 2.86 Å [icosahedron]"}}, "measured": ["Measured on V (Im-3m): Sommerfeld coefficient 9.26 mJ/(K²·mol of atoms) (low-temperature calorimetry).", "Measured on V (Im-3m): Sommerfeld coefficient 9.82 mJ/(K²·mol of atoms).", "Measured on V (Im-3m): band gap 0 eV (a metal, no gap).", "Measured on V (Im-3m): cohesive energy 5.31 eV per atom (0 K).", "Measured on V (Im-3m): cohesive energy 5.34 eV per atom (with the zero-point energy taken out).", "Measured on V (Im-3m): cohesive energy 514.2 kJ/mol.", "Measured on V (bcc, Im-3m): density 6.09 g/cm³ (293 K).", "Measured on V (cubic, Im-3m): density 6110 kg/m³, or 6.11 g/cm³ (298 K).", "Measured on V (Im-3m): volume 13.85 Å³/atom (diffraction).", "Measured on V (Im-3m): volume 13.85 Å³/atom (300 K, diffraction)."], "structure": {"cell": {"a": 4.929, "c": 7.74}, "sites": [["V", "2a", 0, 0, 0], ["V", "4f", "1/3", "2/3", 0.0623], ["V", "6h", 0.8284, 0.6568, 0.25]], "relaxed_in": "r²SCAN", "before_relaxation": {"source": "a calculated one from the Alexandria database", "space_group": "P6_3/mmc", "cell": {"a": 4.952, "c": 7.815}, "sites": [["V", "2a", 0, 0, 0], ["V", "4f", "1/3", "2/3", 0.0625], ["V", "6h", 0.8286, 0.6572, 0.25]]}}, "notes_on_the_results": {"notes": ["The crystal lies 96 meV per atom above another structure of this formula, a measured one (COD 4302557) in space group Im-3m. That structure has a formation energy of 0.000 eV per atom and 13.2 Å³ per atom, and is listed with 1 atom in its primitive cell. On its own mesh of k-points, that structure's gap is zero in r²SCAN.", "No lower state came from starting with parallel or opposed spins."]}, "run_times": {"relaxation_and_ground_state": ["The learned potential PET-OMat, first guess at the structure, which DFT may not use (12 atoms): 13 s on 4 vCPUs (Intel Xeon).", "r²SCAN single point, 7 runs (12 atoms): from 18 s (245 k-points, light settings) to 39 s (700 k-points) on 4 vCPUs (Intel Xeon), summing to 3.6 min.", "r²SCAN single point (12 atoms, 245 k-points, spin-polarised, light settings): 54 s on 16 vCPUs (Intel Xeon).", "r²SCAN relaxation (12 atoms, 320 k-points, 6 steps): 5 s on 16 vCPUs (AMD EPYC).", "r²SCAN single point with band energies (12 atoms, 320 k-points, bands at 129 k-points): 7 s on 16 vCPUs (AMD EPYC).", "Together these used 33 vCPU-minutes."]}}